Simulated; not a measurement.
{"formula": "Ca5MnO6", "space_group": "C2/m", "property": "electronic permittivity and Born charges", "method": {"name": "HSE06 perturbation theory, with the ions held, on the structure from r²SCAN+U (U = 1.7 eV on Mn), in its magnetic order and averaged over that order's domains", "program": "dft", "known_error": "In our tests of HSE06 on 15 magnetic insulators, beside four in which it gave no value or didn't finish, the electronic permittivity was typically 6% from the measured one, and no crystal's mean error was much over 10%, except in two compounds of Eu, whose values were 20 and 51% too high."}, "notes": ["The indices and the reflectance, at normal incidence, hold well below the gap and above the vibrations, and the polarisability is by Clausius and Mossotti's relation. A single permittivity is a mean over directions, and the single index and the reflectance follow from the mean electronic permittivity. The principal indices are listed lowest first, and the birefringence is their spread.", "Tensors have x along a and y in the plane of a and b, and a Born tensor is that of the atom at its site's listed position, with a row for each direction of the field. An element's sites are numbered in the structure's order.", "The structure's stability wasn't tested in HSE06.", "The remaining notes are on the crystal's structure and ground state.", "In our tests on oxides of divalent Mn or Ni, the gap in r²SCAN with a U was mostly too narrow, by up to 1.8 eV.", "r²SCAN+U can choose the wrong magnetic order, or give one to a crystal that really has none."], "caution": "Some of these results are doubtful; see the notes after them.", "values": {"electronic_permittivity": 3.51, "refractive_index": 1.87, "principal_refractive_indices": [1.87, 1.874, 1.878], "birefringence": 0.008, "reflectance_below_the_gap": 0.092, "electronic_polarisability_Å3_per_formula_unit": 17.3, "electronic_permittivity_tensor": [[3.5, 0, 0], [0, 3.53, 0], [0, 0, 3.51]], "born_charges_e": [{"site": "Ca1", "mean": 2.31, "tensor": [[2.21, 0, -0.15], [0, 2.32, 0], [-0.15, 0, 2.42]]}, {"site": "Ca2", "mean": 2.32, "tensor": [[2.38, 0, 0.07], [0, 2.31, 0], [0.07, 0, 2.29]]}, {"site": "Ca3", "mean": 2.35, "tensor": [[2.41, 0, 0], [0, 2.3, 0], [0, 0, 2.34]]}, {"site": "Mn", "mean": 2.28, "tensor": [[2.11, 0, 0.02], [0, 2.47, 0], [0.02, 0, 2.27]]}, {"site": "O1", "mean": -2.32, "tensor": [[-2.32, 0, 0.05], [0, -2.42, 0], [0.05, 0, -2.23]]}, {"site": "O2", "mean": -2.34, "tensor": [[-2.4, 0, -0.04], [0, -2.3, 0], [-0.04, 0, -2.32]]}, {"site": "O3", "mean": -2.31, "tensor": [[-2.23, 0, -0.02], [0, -2.27, 0], [-0.02, 0, -2.43]]}]}, "structure": {"cell": {"a": 17.358, "b": 3.354, "c": 5.802, "beta": 109.39}, "sites": [["Ca", "2a", 0, 0, 0], ["Ca", "4i", 0.1647, 0, 0.8299], ["Ca", "4i", 0.335, 0, 0.6657], ["Mn", "2d", 0, 0.5, 0.5], ["O", "4i", 0.0793, 0, 0.4197], ["O", "4i", 0.2491, 0, 0.2521], ["O", "4i", 0.418, 0, 0.0893]], "relaxed_in": "r²SCAN+U (U = 1.7 eV on Mn)", "starting_structure": "a calculated one from the Materials Project"}, "ground_state": {"method": "r²SCAN+U", "program": "dft", "energy_above_hull_meV_per_atom": 16, "magnetic_order": "antiferromagnetic"}, "notes_on_the_results": {"notes": ["Those differ slightly, which adds to the error of any difference between the runs, and can by itself fail a check.", "The field's k-mesh was a little too coarse. So HSE06's response is corrected by half of the change that PBEsol+U shows from that mesh to a converged one, since HSE06's electronic permittivity changed by about that share in our tests. Uncorrected, the mean electronic permittivity is 3.49."]}, "run_times": {"this_property": ["HSE06 single point (24 atoms, 12 k-points, spin-polarised): 41 s on 16 vCPUs (Intel Xeon).", "HSE06 DFPT permittivity and Born charges with their ground state (24 atoms, 12 k-points, spin-polarised): 9.4 min on 32 vCPUs (AMD EPYC).", "PBEsol+U single point (24 atoms, 36 k-points, spin-polarised): 15 s on 4 vCPUs (AMD EPYC 9R45).", "PBEsol+U single point (24 atoms, 144 k-points, spin-polarised): 14 s on 16 vCPUs (AMD EPYC).", "PBEsol+U single point with band energies, 2 runs (24 atoms, 144 k-points, spin-polarised): 24 s (bands at 104 k-points) and 32 s (bands at 21 k-points) on 16 vCPUs.", "PBEsol+U DFPT permittivity and Born charges with their ground state (24 atoms, 12 k-points, spin-polarised): 35 s on 16 vCPUs (AMD EPYC).", "PBEsol+U DFPT permittivity and Born charges with their ground state (24 atoms, 36 k-points, further k-points of its own for the field's response, spin-polarised): 42 s on 16 vCPUs (Intel Xeon).", "Together these used 5.9 vCPU-hours."]}}